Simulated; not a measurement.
{"formula": "Tb4N2Se3", "space_group": "C2/m", "property": "electric field gradients and quadrupole couplings", "method": {"name": "r²SCAN", "program": "our DFT code", "known_error": "In our tests on 74 crystals, 83 quadrupole couplings of various elements lay typically 10% from the measured ones, and within 25% four times in five, though small ones can be far off."}, "notes": ["The gradients are for atoms at rest. Vzz is the tensor's principal value of largest size. A coupling is the size of eQVzz/h, for the isotope's tabulated quadrupole moment Q (Stone, IAEA, INDC(NDS)-0833, 2021). A site's number counts its element's sites in the structure's order.", "Any hyperfine field from the 4f moments of Tb is left out.", "The remaining notes are on the crystal's structure and ground state.", "Tb is calculated as trivalent, with its 4f electrons held in the core, so their moment and levels are left out. Its PAW file is pslibrary's, regenerated with an added f projector that was set by agreement with VASP.", "The gap in r²SCAN is typically 20 to 30% too narrow, by our tests."], "caution": "Some of these results are doubtful; see the notes after them.", "structure": {"cell": {"a": 13.35, "b": 3.936, "c": 10.29, "beta": 129.61}, "sites": [["Tb", "4i", 0.2433, 0, 0.3596], ["Tb", "4i", 0.4422, 0, 0.1516], ["N", "4i", 0.352, 0, 0.6378], ["Se", "2a", 0, 0, 0], ["Se", "4i", 0.166, 0, 0.7721]], "relaxed_in": "r²SCAN", "starting_structure": "a measured one from the Crystallography Open Database"}, "values": {"sites": {"Tb1": {"Vzz_1e21_V_per_m2": null}, "Tb2": {"Vzz_1e21_V_per_m2": null}, "N": {"Vzz_1e21_V_per_m2": -2.02, "asymmetry": 0.23, "Vzz_axis": "at 23° to its shortest bond (to Tb)", "isotope": "14N", "quadrupole_coupling_size_MHz": 1.0, "highest_NQR_line_MHz": 0.806}, "Se1": {"Vzz_1e21_V_per_m2": 6.05, "asymmetry": 0.89}, "Se2": {"Vzz_1e21_V_per_m2": 2.07, "asymmetry": 0.1}}}, "ground_state": {"method": "r²SCAN", "program": "our DFT code", "energy_above_hull_meV_per_atom": 0, "magnetic_order_without_4f_moments": "none"}, "notes_on_the_results": {"notes": ["In 10²¹ V/m², Vzz comes out as +19.5 (asymmetry 0.07) at Tb1 and −16.7 (asymmetry 0.08) at Tb2. That isn't given as a value, since the 4f electrons are frozen as a round shell, which leaves out their own gradient.", "By Löwdin's projections, N's p orbital along the axis of Vzz holds 1.42 electrons, and the two across it 1.40 each on average. These counts move charge from anions to cations, so they compare only between sites with like neighbours, and to about 0.03 electron. In our tests an imbalance of under 0.2 electron followed the gradient poorly.", "Where the asymmetry is near 1, Vzz's sign and axis say little.", "The remaining notes are on the crystal's structure and ground state.", "Learned potentials relaxed some other structures of this formula and put them higher, and DFT didn't calculate them, so one may still be lower."]}, "run_times": {"this_property": ["Our DFT code, r²SCAN single point with electric field gradients (9 atoms, 180 k-points): 13 s on 4 vCPUs (AMD EPYC).", "Our DFT code, r²SCAN single point (9 atoms, 180 k-points): 28 s on 4 vCPUs (AMD EPYC).", "Together these used 2.7 vCPU-minutes."]}}